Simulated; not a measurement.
{"formula": "MoBr2Cl3", "space_group": "P-1", "property": "magnetic ground state among collinear orders", "method": {"name": "r²SCAN+U+rVV10 (U = 2.7 eV on Mo)", "program": "dft", "known_error": "On oxides and halides with a U in our tests, it told rightly whether a magnet has a net moment or is an antiferromagnet in 158 of 184, missed measured ordered moments by 0.3 μB on average, and gave an order to 10 of 11 that really have none. Its competing phases and elements may have used any of our builds. Put on one zero, their energies agreed within 0.13 meV per atom in nine of ten, but about one magnetic run in fifty ended in another state."}, "notes": ["The moments are spins alone, and a site's is that within a sphere whose radius is about 0.4 of its atom's shortest bond. That holds only a third to three quarters of a 4d or 5d ion's spin.", "A label such as Br1 counts that element's sites, in the structure's order."], "caution": "Some of these results are doubtful; see the notes after them.", "values": {"magnetic_order": "ferromagnetic", "kind_of_order_is_decided_in_this_method": false, "net_moment_μB_per_formula_unit": 1.0, "magnetisation_T": 0.073, "site_moments_μB": {"Mo": 0.87, "Br1": -0.04, "Br2": -0.03, "Cl1": -0.06, "Cl3": -0.06}, "list_of_orders": [{"order": "parallel spins", "energy_meV_per_magnetic_atom": 0}, {"order": "spins opposed in none of the Mo–Mo pairs at 3.81 Å, none at 6.07 Å and all at 6.68 Å", "energy_meV_per_magnetic_atom": 1.0}, {"order": "spins opposed in all of the Mo–Mo pairs at 3.81 Å, none at 6.07 Å and 1/4 at 6.68 Å", "energy_meV_per_magnetic_atom": 7.0}, {"order": "spins opposed in all of the Mo–Mo pairs at 3.81 Å, none at 6.07 Å and 3/4 at 6.68 Å", "energy_meV_per_magnetic_atom": 7.4}]}, "structure": {"cell": {"a": 6.068, "b": 6.674, "c": 9.26, "alpha": 107.41, "beta": 91.1, "gamma": 114.83}, "sites": [["Mo", "2i", 0.0982, 0.2045, 0.2081], ["Br", "2i", 0.0794, 0.8123, 0.56], ["Br", "2i", 0.4525, 0.5762, 0.3359], ["Cl", "2i", 0.129, 0.6345, 0.8653], ["Cl", "2i", 0.2536, 0.1863, 0.9565], ["Cl", "2i", 0.2887, -0.017, 0.2336]], "relaxed_in": "r²SCAN+U+rVV10 (U = 2.7 eV on Mo)", "starting_structure": "a calculated one from the Open Quantum Materials Database"}, "ground_state": {"method": "r²SCAN+U+rVV10", "program": "dft", "energy_above_hull_meV_per_atom": 141}, "notes_on_the_results": {"notes": ["By their coarse meshes of k-points, the list's energies can be several meV off.", "The magnetic order is undecided, since the lowest states are too close to rank with confidence. One of them has opposed spins and no net moment, and the values are for another.", "This is the lowest state found from 20 collinear starts. The list's distances and energies, per Mo, are from rougher runs with fewer k-points, on the structure relaxed from parallel spins. With the two compared states relaxed and with the full k-points, the best other state lies 1.0 meV per Mo higher. The gap depends on the order: in r²SCAN+U+rVV10 and on the same k-points, another state, with opposed spins and no net moment, has a gap that is 0.21 eV wider. The list leaves out further states, from +9.0 up.", "The electrons with a U may settle in several states, and this is the lowest that a search found in this cell.", "A U works against bonds between atoms of Mo or W, and favours moments in their place. In our tests the U stretched the Mo–Mo pairs of four halides 0.6 to 0.7 Å beyond their measured lengths, which r²SCAN alone missed by 0.2 to 0.3. It stretched two other crystals' by 0.2, and left several as they were. In this crystal, atoms of Mo or W have moments, and their polyhedra share edges or faces. Not all such neighbours really bond. But if these do, their moments, their couplings and the gap may be false, and a form with shorter bonds may be more stable.", "The gap in r²SCAN+U+rVV10 may be too narrow, but a U on Mo or W can also open a gap in a crystal that is really a metal."]}}